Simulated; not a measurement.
{"formula": "Co2SiO4", "space_group": "Pnma", "property": "altermagnetism and spin splitting", "method": {"name": "r²SCAN+U (U = 2.3 eV on Co)", "program": "dft", "known_error": "Its classing of a given order agreed with a second analysis for all 137 antiferromagnets in our tests, and r²SCAN overstated the largest splitting by 40% in the one metal that we set against photoemission (Yang et al., arXiv:2405.12575)."}, "notes": ["A mean splitting is over a k-mesh with points where symmetry allows no splitting, which in our tests made it typically 5% too low, and can hide most of a small one.", "The search can miss an order that alternates from cell to cell, which would be no altermagnet. In our tests on 166 altermagnets that such a search had put below all other sorts of order, a missed one cut that lead by over 25% in a quarter of them, and lay below the altermagnet in two.", "The remaining notes are on the crystal's structure and ground state.", "In our tests on oxides, the gap in r²SCAN with a U missed measured ones by 0.5 eV on average, and was about as often too wide as too narrow.", "r²SCAN+U can choose the wrong magnetic order, or give one to a crystal that really has none."], "values": {"is_altermagnet": true, "largest_spin_moment_within_a_sphere_μB": 2.62, "wave_type": "d", "mean_splitting_in_the_top_1_eV_of_filled_states_eV": 0.014, "mean_splitting_in_the_bottom_1_eV_of_empty_states_eV": 0.001, "largest_splitting_in_those_filled_states_eV": 0.126, "is_clearly_below_other_sorts_of_order": true, "best_other_order_less_best_altermagnet_meV_per_magnetic_atom": 2.5}, "measured": ["Measured: ordered moment 3.86 μB (olivine, single crystal, for Co, 2.5 K, Co1 site (0,0,0), total moment, single-crystal neutron diffraction).", "Measured: ordered moment 3.35 μB (single crystal, for Co, Co2 site (4c), neutron diffraction)."], "structure": {"cell": {"a": 10.265, "b": 6.027, "c": 4.799}, "sites": [["Co", "4a", 0, 0, 0], ["Co", "4c", 0.2207, 0.25, 0.4899], ["Si", "4c", 0.4039, 0.25, 0.9274], ["O", "4c", 0.0507, 0.25, 0.716], ["O", "4c", 0.408, 0.25, 0.2652], ["O", "8d", 0.165, 0.5343, 0.2806]], "relaxed_in": "r²SCAN+U (U = 2.3 eV on Co)", "starting_structure": "a measured one from the Crystallography Open Database"}, "ground_state": {"method": "r²SCAN+U", "program": "dft", "energy_above_hull_meV_per_atom": 0, "magnetic_order": "antiferromagnetic"}, "notes_on_the_results": {"notes": ["In the calculated order, spins are parallel out to 3.24 Å, and opposed in all of the Co1–Co2 pairs at 3.60 Å and in all at 3.66 Å. An element's sites are numbered as they come in the structure. The real crystal's pattern can be another.", "It is an altermagnet, of d-wave type. No translation or inversion takes one spin's atoms to the other's, but a twofold screw rotation does. So the two spins' bands are split, with a sign that changes across two surfaces through Γ. Of the orders that were searched, the best that isn't an altermagnet lies 2.5 meV per Co higher.", "The splittings leave out spin–orbit coupling, and are between each band and the same band of the other spin at its k-point. The largest splitting found in the top 1 eV of the filled states is 0.13 eV, between −0.58 and −0.46 eV from the valence top, at a point near k = (0.33, 0.2, 0.33). Bands are paired in order of energy, which understates a splitting where they cross. Here k is in the reciprocal axes of the conventional cell."]}}